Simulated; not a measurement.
{"property": "binding energies and charge levels of a defect pair", "host": "monoclinic HfO₂", "formula": "HfO2", "space_group": "P2_1/c", "defect": "In on a site of Hf next to Sn on a site of Hf", "symbol": "In_Hf–Sn_Hf", "method": "The defects' values and the gaps are calculated by DFT, and not measured. The main ones are the hybrid HSE06's, with PBE0's and r²SCAN's beside them where those were obtained. The program is the DFT code, a plane-wave PAW code, at 420 eV, with one mean-value k-point in each supercell. In every functional the cell is held at r²SCAN's lattice, and the host's sites and the distances between them are r²SCAN's. At each charge r²SCAN relaxed many starts in the small cell (sites, bonds made or broken, spins and random moves), and the best of those in the main cell. HSE06 then relaxed the best few at the charges that might be stable, with further starts where a carrier might settle on one atom. PBE0, whose gap is wider, relaxed HSE06's lowest states again. Charged cells have Kumagai and Oba's correction (Phys. Rev. B 89, 195205), by our own code, with the static permittivity. Band edges are the perfect crystal's in the same functional, a hybrid's from a coarse mesh plus r²SCAN's change to a fine one, and they aren't shifted to the measured gap. As a check of the size, r²SCAN's lowest structures were relaxed again in the large cell. There is no spin–orbit coupling, dispersion term or vibrational energy. Each run's spin is collinear and fixed. Open shells with no net spin were tried only on dangling bonds in a covalent crystal, or where some moments had turned over by themselves. Holes on separate anions were mostly tried only with parallel spins, so their net spin is undecided.", "known_error": "Against 60 measured levels of pairs, most of them in Si and none a deep one in an oxide, this method's HSE06 missed by 0.09 eV on average and by at most 0.42, so close levels or spins may be in the wrong order, and 14 of the 60 came out metastable or at or beyond a band's edge. Against 18 measured binding energies HSE06 missed by 0.21 eV on average and by at most 0.74, nearly always binding too strongly. Other functionals' values weren't checked against measurements. Levels in wide-gap oxides and nitrides are probably less sure, since they move with the share of exact exchange. The large cell moved about 95% of r²SCAN's levels and bindings by 0.09 eV or less, though it tends to move a layered host's further. Searching 61 defects again, with three times the random moves, found a lower state in HSE06 for 5 of them, by 0.2 to 0.5 eV, and at 7 of 183 stable charges.", "definitions": "The two parts are nearest neighbours of their kinds of site, and an interstitial lies beside its partner or on an atom beside it. A binding energy is the separate parts' energy less the pair's, so it's positive where they attract. At a fixed charge the parts share it in the cheapest way that their counted states allow, which may leave a hole (h⁺) or an electron (e⁻) to the crystal. At a given Fermi level each has its own stable charge, and electrons come and go at that level. A neutral defect is the lowest of its neutral state and its charged ones with their carriers given to the crystal, at the band's edge or self-trapped. Each charge has the lowest sites, shape and spin that were found for it, so a level may join states on unlike sites. Levels are thermodynamic. Stable charges, structures and unlabelled values are HSE06's. A level at or just beyond an edge is of a localised state, and may lie inside the real gap, above all where HSE06's is too narrow. Another functional's values are for the same charges, from its own valence band, and may lie outside its own gap. They're left out where no such state was obtained in it, or its lowest isn't counted. A state isn't counted if a carrier has over 30% of its weight spread on the far half of the atoms, so shallow, hydrogen-like levels are missing, and such a donor or acceptor shows as charged across the gap. Nor is one in which the host breaks down at an extreme charge, by joining its anions with more holes than the parts bring or by further atoms leaving their sites, though most that have a milder charge's shape do count, as do most pairs with v_O at +2. Such states weren't searched in full. A state's energy is its cell's less the perfect cell's, with its electrons exchanged at the valence band's top and no reservoir for its atoms. Its nearest atoms are in Å from its middle. An atom's moment is the spin in its share of the cell, which can be a neighbour's dangling bond's. A small v is a vacancy.", "notes_with_values_in_HSE06_unless_they_name_another_method": ["Some of these results are doubtful; see the notes after them."], "band_gap_eV": {"HSE06": 5.69, "PBE0": 6.45, "r2SCAN": 4.59}, "binding_energies": {"at_fixed_charge": [{"reaction": "In_Hf(+1) + Sn_Hf(0) → In_Hf–Sn_Hf(+1)", "binding_eV": {"HSE06": 0.03, "PBE0": 0.03}}, {"reaction": "In_Hf(0) + Sn_Hf(0) → In_Hf–Sn_Hf(0)", "binding_eV": {"HSE06": 0.04, "PBE0": 0.05}}, {"reaction": "In_Hf(-1) + Sn_Hf(0) → In_Hf–Sn_Hf(-1)", "binding_eV": {"HSE06": 0.06, "PBE0": 0.06, "r2SCAN": 0.06, "r2SCAN_in_the_large_cell": 0.06}}, {"reaction": "In_Hf(-1) + Sn_Hf(-2) → In_Hf–Sn_Hf(-3)", "binding_eV": {"HSE06": -0.22, "PBE0": -0.22, "r2SCAN": -0.22, "r2SCAN_in_the_large_cell": -0.26}}], "by_fermi_level_in_HSE06": [{"fermi_level": "the host's own trapped hole's", "reaction": "In_Hf(+1) + Sn_Hf(+1) + e⁻ → In_Hf–Sn_Hf(+1)", "binding_eV": {"HSE06": -0.02}}, {"fermi_level": "mid-gap", "reaction": "In_Hf(-1) + Sn_Hf(0) → In_Hf–Sn_Hf(-1)", "binding_eV": {"HSE06": 0.06}}, {"fermi_level": "the conduction band's bottom", "reaction": "In_Hf(-1) + Sn_Hf(-2) → In_Hf–Sn_Hf(-3)", "binding_eV": {"HSE06": -0.22}}], "between_neutral_defects_in_HSE06": {"binding_eV": {"HSE06": 0.04}, "with_their_carriers_in_the_crystal": []}, "further_apart_in_r2SCAN": {"charge": -1, "about": "Some pairings beyond nearest neighbours, on the nearest pair's kinds of site, each relaxed once at its spin, with no search. A negative energy means that it's bound more strongly.", "pairings": [{"sites_apart_Å": 4.54, "energy_above_the_nearest_pair_eV": {"r2SCAN": 0.06}}]}}, "stable_charges_in_HSE06": [1, 0, -1, -3], "charge_transition_levels": [{"transition": "(+1/0)", "above_valence_band_eV": {"HSE06": 0.33, "PBE0": 0.71}, "below_conduction_band_in_HSE06_eV": 5.35}, {"transition": "(0/-1)", "above_valence_band_eV": {"HSE06": 0.56, "PBE0": 0.94}, "below_conduction_band_in_HSE06_eV": 5.13}, {"transition": "(-1/-3)", "above_valence_band_eV": {"HSE06": 4.68, "PBE0": 5.07, "r2SCAN": 3.96, "r2SCAN_in_the_large_cell": 3.98}, "below_conduction_band_in_HSE06_eV": 1.01}], "levels_of_metastable_charges_between": [{"transition": "(-1/-2)", "above_valence_band_eV": {"HSE06": 4.94, "r2SCAN": 4.19}, "below_conduction_band_in_HSE06_eV": 0.75}, {"transition": "(-2/-3)", "above_valence_band_eV": {"HSE06": 4.42, "r2SCAN": 3.73}, "below_conduction_band_in_HSE06_eV": 1.27}], "parts_alone": {"In_Hf": {"stable_charges_in_HSE06": [1, 0, -1], "charge_transition_levels": [{"transition": "(+1/0)", "above_valence_band_eV": {"HSE06": 0.35, "PBE0": 0.73}, "below_conduction_band_in_HSE06_eV": 5.34}, {"transition": "(0/-1)", "above_valence_band_eV": {"HSE06": 0.57, "PBE0": 0.95, "r2SCAN": 0.09, "r2SCAN_in_the_large_cell": 0.07}, "below_conduction_band_in_HSE06_eV": 5.11}]}, "Sn_Hf": {"stable_charges_in_HSE06": [1, 0, -2], "charge_transition_levels": [{"transition": "(+1/0)", "above_valence_band_eV": {"HSE06": 0.16, "PBE0": 0.54}, "below_conduction_band_in_HSE06_eV": 5.53}, {"transition": "(0/-2)", "above_valence_band_eV": {"HSE06": 4.54, "PBE0": 4.94, "r2SCAN": 3.82, "r2SCAN_in_the_large_cell": 3.82}, "below_conduction_band_in_HSE06_eV": 1.15}], "levels_of_metastable_charges_between": [{"transition": "(0/-1)", "above_valence_band_eV": {"HSE06": 4.76, "PBE0": 5.17, "r2SCAN": 4.01, "r2SCAN_in_the_large_cell": 4.01}, "below_conduction_band_in_HSE06_eV": 0.92}, {"transition": "(-1/-2)", "above_valence_band_eV": {"HSE06": 4.31, "PBE0": 4.71, "r2SCAN": 3.62, "r2SCAN_in_the_large_cell": 3.63}, "below_conduction_band_in_HSE06_eV": 1.37}]}}, "states": [{"method": "HSE06", "charge": 1, "stable_for_fermi_levels_eV": [0.0, 0.33], "net_spin_μB": 2, "structure": "One In lies on a 7-fold site of Hf, with 7 O at 2.07 to 2.48 Å. One Sn lies on a 7-fold site of Hf, with 7 O at 2.02 to 2.39 Å. Those two atoms are 3.35 Å apart. Its largest moments, in μB, are 0.84 on O, 0.60 on O and 0.33 on O.", "energy_eV": {"HSE06": 19827.955}, "of_which_Kumagai_Oba_correction_eV": -0.118, "nearest_atoms": ["In 1.29 0.12 -1.06", "Sn -1.29 -0.12 1.06", "O -3.00 0.94 0.80", "O -2.41 -1.64 1.84", "O 3.17 -0.71 -0.76", "O 0.67 -1.26 -2.52", "O 0.23 -1.31 0.19", "O -0.62 1.26 2.51", "O -2.02 -0.82 -0.80", "O -0.16 1.40 -0.06", "O 2.58 1.82 -1.67", "O 0.27 1.34 -2.76", "O -0.09 -1.26 2.79", "O 2.15 0.92 1.12", "O 1.77 1.67 3.31"], "next_state_found": {"method": "HSE06", "higher_by_eV": {"HSE06": 0.09}, "net_spin_μB": 2, "structure": "One In lies on a 7-fold site of Hf, with 7 O at 2.10 to 2.50 Å. One Sn lies on a 7-fold site of Hf, with 7 O at 2.02 to 2.39 Å. Those two atoms are 3.35 Å apart. Its largest moments, in μB, are 0.80 on O, 0.60 on O and 0.34 on O."}}, {"method": "HSE06", "charge": 0, "stable_for_fermi_levels_eV": [0.33, 0.56], "net_spin_μB": 1, "structure": "One In lies on a 7-fold site of Hf, with 7 O at 2.09 to 2.38 Å. One Sn lies on a 7-fold site of Hf, with 7 O at 2.02 to 2.44 Å. Those two atoms are 3.36 Å apart. Its largest moments, in μB, are 0.83 on O.", "energy_eV": {"HSE06": 19828.29}, "of_which_Kumagai_Oba_correction_eV": 0, "nearest_atoms": ["In 1.32 0.13 -1.03", "Sn -1.32 -0.13 1.03", "O -3.04 0.91 0.79", "O -2.42 -1.65 1.83", "O 3.17 -0.82 -0.81", "O -0.63 1.23 2.49", "O 0.20 -1.33 0.18", "O -2.06 -0.84 -0.82", "O 0.67 -1.26 -2.52", "O -0.26 1.37 -0.08", "O 2.17 0.97 0.81", "O 2.62 1.73 -1.84", "O 0.25 1.34 -2.78", "O -0.09 -1.28 2.80"], "next_state_found": {"method": "HSE06", "higher_by_eV": {"HSE06": 0.06}, "net_spin_μB": 1, "structure": "One In lies on a 7-fold site of Hf, with 7 O at 2.10 to 2.35 Å. One Sn lies on a 7-fold site of Hf, with 7 O at 2.03 to 2.41 Å. Those two atoms are 3.45 Å apart. Its largest moments, in μB, are 0.81 on O."}}, {"method": "HSE06", "charge": -1, "stable_for_fermi_levels_eV": [0.56, 4.68], "net_spin_μB": 0, "structure": "One In lies on a 7-fold site of Hf, with 7 O at 2.10 to 2.40 Å. One Sn lies on a 7-fold site of Hf, with 7 O at 2.03 to 2.44 Å. Those two atoms are 3.42 Å apart.", "energy_eV": {"HSE06": 19828.846}, "of_which_Kumagai_Oba_correction_eV": 0.279, "nearest_atoms": ["In 1.35 0.16 -1.04", "Sn -1.35 -0.16 1.04", "O -3.08 0.87 0.82", "O -2.46 -1.69 1.84", "O 3.13 -0.90 -0.75", "O 0.17 -1.35 0.19", "O -0.68 1.19 2.52", "O 2.50 1.76 -1.81", "O -2.10 -0.87 -0.80", "O -0.30 1.34 -0.05", "O 0.64 -1.28 -2.50", "O 2.11 0.88 0.90", "O 0.14 1.30 -2.77", "O -0.13 -1.31 2.82"], "next_state_found": {"method": "HSE06", "higher_by_eV": {"HSE06": 0.02}, "net_spin_μB": 0, "structure": "One In lies on a 7-fold site of Hf, with 7 O at 2.10 to 2.37 Å. One Sn lies on a 7-fold site of Hf, with 7 O at 2.01 to 2.38 Å. Those two atoms are 3.24 Å apart."}}, {"method": "HSE06", "charge": -2, "stable_for_fermi_levels_eV": null, "net_spin_μB": 1, "structure": "One In lies on a 7-fold site of Hf, with 7 O at 2.07 to 2.48 Å. One Sn lies on a 7-fold site of Hf, with 7 O at 2.03 to 2.55 Å. Those two atoms are 3.82 Å apart. Its largest moments, in μB, are 0.40 on Sn and 0.10 on O.", "energy_eV": {"HSE06": 19833.784}, "of_which_Kumagai_Oba_correction_eV": 0.706}, {"method": "HSE06", "charge": -3, "stable_for_fermi_levels_eV": [4.68, 5.69], "net_spin_μB": 0, "structure": "One In lies on a 7-fold site of Hf, with 7 O at 2.05 to 2.62 Å. One Sn lies on a 7-fold site of Hf, with 7 O at 2.10 to 2.66 Å. Those two atoms are 3.76 Å apart.", "energy_eV": {"HSE06": 19838.203}, "of_which_Kumagai_Oba_correction_eV": 1.303, "nearest_atoms": ["In -1.33 -1.31 0.24", "Sn 1.33 1.31 -0.24", "O -0.54 0.40 -0.55", "O 0.50 -2.29 0.50", "O 0.36 3.07 0.50", "O -2.04 -2.68 -1.26", "O -2.47 -2.82 1.40", "O -0.57 -0.56 2.19", "O 0.74 2.06 -2.27", "O -2.97 -0.09 1.20", "O 2.37 -0.27 1.40", "O 2.82 -0.34 -1.53", "O -2.70 -0.08 -1.61", "O 3.30 2.62 -1.38", "O 2.81 2.57 1.57"], "next_state_found": {"method": "HSE06", "higher_by_eV": {"HSE06": 0.08}, "net_spin_μB": 0, "structure": "One In lies on a 7-fold site of Hf, with 7 O at 2.07 to 2.52 Å. One Sn lies on a 7-fold site of Hf, with 7 O at 2.13 to 2.61 Å. Those two atoms are 3.98 Å apart."}}], "search": {"charges_tried": [-5, -4, -3, -2, -1, 0, 1, 2], "r2SCAN_relaxations_in_the_small_cell": 356, "r2SCAN_relaxations_in_the_main_cell": 36, "HSE06_relaxations": 31}, "host_crystal": {"lattice": "relaxed in r²SCAN", "primitive_cell_Å": ["5.1140 0.0000 -0.0063", "0.0000 5.1815 0.0000", "-0.8642 0.0000 5.2243"], "atoms_Å": ["Hf 0.8923 0.2168 1.5230", "Hf 3.3574 4.9648 3.6950", "Hf 3.7896 2.8075 1.0828", "Hf 0.4602 2.3740 4.1351", "O -0.1845 3.8465 2.7241", "O 4.4343 1.3350 2.4938", "O 4.0022 1.2557 5.1060", "O 0.2476 3.9258 0.1120", "O 1.6318 0.8613 3.4243", "O 2.6180 4.3202 1.7937", "O 2.1859 3.4521 4.4058", "O 2.0639 1.7294 0.8121"], "static_permittivity_in_r2SCAN_xx_yy_zz": [19.8, 18.3, 15.0], "supercells": {"small": {"atoms": 96, "nearest_image_Å": 10.6}, "main": {"atoms": 144, "nearest_image_Å": 12.4, "matrix": [[-1, 2, -1], [1, 2, 1], [2, -1, -1]], "k_point": [0.23, -0.23, -0.208]}, "large": {"atoms": 288, "nearest_image_Å": 15.9}}}, "notes_on_the_results": {"notes_with_values_in_HSE06_unless_they_name_another_method": ["In_Hf–Sn_Hf(-5) has a state in which atoms of the host have left their sites, which isn't counted, whether the host or a guest holds the further electrons. It would lie under the more positive charges for a Fermi level above 5.50 eV.", "In_Hf–Sn_Hf(+1) has a state in which atoms of the host have joined or left their sites to take the further holes, which isn't counted. It would lie under the less positive charges for a Fermi level below 0.83 eV. The state that is given lies 0.76 eV above it.", "In_Hf(+1) has a state in which atoms of the host have joined or left their sites to take the further holes, which isn't counted. It would lie under the less positive charges for a Fermi level below 0.79 eV. The state that is given lies 0.66 eV above it.", "In_Hf(+2) has a state in which atoms of the host have joined or left their sites to take the further holes, which isn't counted. It would lie under the less positive charges for a Fermi level below 0.59 eV.", "In HSE06 the host traps a hole by itself, 0.10 eV from the band's edge, so a further one that a defect holds no more than 0.05 eV deeper isn't counted."]}, "run_times": ["search of many r²SCAN relaxations, four at a time, in the small cell, 10 runs (96 atoms): 1,457 to 2,767 s each on 16 vCPUs (AMD EPYC).", "r²SCAN relaxation, in the main cell, 38 runs: 73 to 467 s each on 8 vCPUs (AMD EPYC, Intel Xeon).", "HSE06 band edges, in the primitive cell (12 atoms): 17 s on 32 vCPUs (AMD EPYC).", "r²SCAN band edges, in the primitive cell, 2 runs (12 atoms): 8 to 42 s each on 32 vCPUs (AMD EPYC).", "HSE06 relaxation, in the main cell, 32 runs: 7 to 45 s each on one H100.", "r²SCAN relaxation, in the large cell: 94 s on 32 vCPUs (AMD EPYC).", "r²SCAN relaxation, in the large cell, 4 runs: 7 to 13 s each on one H100.", "PBE0 relaxation, in the main cell, 6 runs: 6 to 21 s each on one H100.", "PBE0 band edges, in the primitive cell (12 atoms): 15 s on 32 vCPUs (AMD EPYC)."]}